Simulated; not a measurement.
{"title": "First ligand exchange, on hydroxylated α-Al₂O₃(0001), with 15.3 bridging OH per nm²: ZnCl₂ binds at O–H and loses Cl as HCl", "sort": "first ligand exchange", "process": "Steps of this sort occur in a precursor's half-cycle of atomic layer deposition. These molecules and this surface are one of many combinations that were calculated for comparison, and need not be a working process.", "equation": "O–H* + ZnCl₂ → O–ZnCl* + HCl", "notation": "A star marks what is bound to the surface.", "surface": "hydroxylated α-Al₂O₃(0001), with 15.3 bridging OH per nm²", "molecules": ["ZnCl₂, zinc dichloride", "HCl, hydrogen chloride"], "series": [{"series": "on several surfaces: ZnCl₂ binds at X–H and loses Cl as HCl", "what_changes": "the surface", "here": "hydroxylated α-Al₂O₃(0001), with 15.3 bridging OH per nm²"}, {"series": "on hydroxylated α-Al₂O₃(0001), with 15.3 bridging OH per nm²: ZnL₂ binds at O–H and loses L as HL", "what_changes": "the ligand L", "here": "Cl"}], "method": {"slab": "The slab was cut from the bulk crystal, with 4 Al–O₃–Al layers, of which the lowest is held. Each outer Al was replaced by three H. Its back is bare and relaxed. The cell has r²SCAN+rVV10's own lattice constants. For this record DFT relaxed all but the 35 held atoms of the slab's 154 (Al₄₉H₂₁O₈₄), in a periodic cell of 12.58 by 12.58 Å at 120° (1.37 nm²) that is 22.5 Å high. Any DFT that went into making the slab beforehand, as for its lattice constants, was done in our DFT code, another plane-wave PAW code.", "dft": "Plane-wave PAW DFT in VASP 6.6.1, with a cutoff of 500 eV, the Γ point alone, Gaussian smearing of 0.01 eV and a dipole correction. Each gas is one molecule in a box, at the same cutoff. The PAW datasets are VASP's Al, Cl_h, H_GW, O_GW_new and Zn_GW, whose projectors are applied in real space on slabs. Structures were converged on r²SCAN+rVV10's own forces, to 0.03 eV/Å unless a doubt says otherwise, by our optimiser, in which a learned potential only chooses the next point. Each energy is then a single point from a fresh start, with its total moment held at a whole number. Where a closed shell on a slab had orbitals that polarise easily, or a narrow gap, a start with opposed moments was tried too, and a triplet if that won, if the gap was narrow or, in r²SCAN+rVV10, if one atom had filled and empty levels close together. A molecule with a small gap was tried at other total moments. Other methods began from r²SCAN+rVV10's moments, and on a slab kept an open shell's total. The lowest state is given, and that search can miss a lower one. The values in HSE06-D3(BJ), rev-vdW-DF2 and RPBE are such single points on r²SCAN+rVV10's structures, and not those methods' own minima or saddles. RPBE has no dispersion term, so can put a state that dispersion binds, as it does a large adsorbed molecule, far too high. Short launches in RPBE start each run, seed its spins, and print the charges of r²SCAN+rVV10's orbitals, which they then hold still. Their energies and forces, of which VASP can warn, aren't used.", "search": "Paths were searched with the potential PET-MAD (PET-MAD-S 1.6, learned from r²SCAN without spin), with D3(BJ) added. From 28 choices of reacting atoms it relaxed 225 poses with the bonds half made, tried to climb from 39 of them to saddles, and drove the bonds from 20 other starts, and found 17 paths, repeats included. The choices were of these sorts: at an OH bonded to two Al, with that group's own hydrogen; at an OH bonded to two Al, with the proton of a neighbour, an OH bonded to two Al; at an OH bonded to two Al, with that group's own hydrogen, from a start that also touches an OH bonded to two Al. A second learned potential made 154 further searches for saddles and relaxed 200 poses of the adsorbed gas. The path that is given began as the second potential's proposal. 8 of the lowest paths were then tried in DFT. The record gives one that runs downhill from the gas if there is one, and otherwise the lowest, preferring those without side reactions. Each saddle has a negative curvature in DFT, and was followed down on both sides. A lower path, or another reaction altogether, may exist. Any barrier between the gas and the path's start wasn't searched for in DFT.", "zero_point_terms": "They are harmonic, from the vibrations of 7 atoms at and around the reacting bonds, with all the others held. Each is for r²SCAN+rVV10's own states, and needn't suit a method whose value is between others. DFT's are from central differences of 0.03 Å, which soften the turning of an X–H, so that a free H₂'s or HF's reads up to about 200i cm⁻¹. "}, "known_errors": ["This sort of step missed our check against measurements. Against 4 measured apparent activation energies, of silanes with silica's OH and of water with Al–CH₃, with zero-point terms added, r²SCAN+rVV10 was off by 0.27 eV on average (31% of their mean size), and too low in 2. On the same structures the error was 0.26 eV (30%) in HSE06-D3(BJ), 0.28 eV (33%) in rev-vdW-DF2, 0.48 eV (56%) in RPBE. Of 5 differences over 0.3 eV between those cases, r²SCAN+rVV10 had the right sign in 3, and was off by 0.45 eV (55%) on average. One reference was measured in supercritical CO₂, and one is our slope through two measured rates. No barrier of a metal precursor, or on a nitride, was checked. As a rough test of energies, one molecule's ligand exchanges in r²SCAN+rVV10 released this share of a whole cycle's measured heat, which includes the film's condensation: 72% for Al₂O₃. These checks, and any counts of repeated searches, are from calculations in our DFT code, another code. On our DFT code's structures for 81 cases, VASP's barriers and energies differed from that code's by a mean 0.016 eV in r²SCAN+rVV10 (1.4% of their mean size), by 0.009 eV or less in HSE06-D3(BJ) and RPBE (under 1%), and by 0.031 eV in rev-vdW-DF2 (3%). In the 38 quickest of 64 cases that were repeated whole, r²SCAN+rVV10's values differed by a median 0.013 eV (1%). But three of those searches ended with another path or site, and had values up to fourfold, or 1.5 eV, apart.", "In 97 random steps of this kind, searched with one potential, a second search with twice the tries found a path more than 0.1 eV lower, or one with no barrier, in 16, where barriers averaged 0.9 eV. Three slower ones hadn't ended, and neither search can find a mechanism that wasn't among its routes.", "In our DFT code, a finer k-mesh moved barriers and reaction energies by under 0.01 eV on average (under 1%), and by 0.17 eV at most.", "Energies are electronic ones, extrapolated to no smearing, with no zero-point, thermal or entropy terms and no spin–orbit coupling. They hold for this slab and coverage, and the slab's size wasn't varied for this case."], "doubts": ["Some of these results are doubtful; see the notes after them."], "reacting_bonds": {"site_and_mechanism": "at an OH bonded to two Al, with that group's own hydrogen", "bonds_to_form": ["H151–Cl157", "Zn155–O128"], "bonds_to_break": ["O128–H151"], "bonds_free_to_break_or_stay": ["Zn155–Cl157"]}, "outcome": "One saddle was found on the path. The path's largest rise is from the adsorbed complex to the products apart.", "values": [{"quantity": "barrier", "definition": "The energy of the saddle less that of the adsorbed complex. The path itself starts 0.04 eV above the latter, and no barrier between those two was calculated.", "eV": {"r²SCAN+rVV10": 1.61, "HSE06-D3(BJ)": 1.64, "rev-vdW-DF2": 1.51, "RPBE": 1.46}, "agreement": "The slab's 3 methods with dispersion span 0.13 eV, or 8% of r²SCAN+rVV10's value.", "zero_point_term_to_add_eV": {"r²SCAN+rVV10": -0.12}}, {"quantity": "saddle's energy from the gas", "definition": "The energy of the saddle less that of the reactants apart. It's negative where the saddle lies below the gas's level.", "eV": {"r²SCAN+rVV10": -0.32, "HSE06-D3(BJ)": -0.35, "rev-vdW-DF2": -0.1, "RPBE": 0.8}, "agreement": "The slab's 3 methods with dispersion agree on the sign, and span 0.25 eV, or 78% of r²SCAN+rVV10's value. RPBE, without dispersion, has the opposite sign to r²SCAN+rVV10.", "zero_point_term_to_add_eV": {"r²SCAN+rVV10": -0.1}}, {"quantity": "reverse barrier", "definition": "The energy of the saddle less that of the path's end.", "eV": {"r²SCAN+rVV10": 0.02, "HSE06-D3(BJ)": 0.01, "rev-vdW-DF2": 0.02, "RPBE": -0.01}, "agreement": "The slab's 3 methods with dispersion span 0.01 eV.", "zero_point_term_to_add_eV": {"r²SCAN+rVV10": -0.02}}, {"quantity": "largest rise", "definition": "Each method's own largest rise from one state to a later one, between the reactants and the products, among the states that it calculated. In r²SCAN+rVV10 it's from the adsorbed complex to the products apart.", "eV": {"r²SCAN+rVV10": 2.0, "HSE06-D3(BJ)": 2.0, "rev-vdW-DF2": 1.82, "RPBE": 1.47}, "agreement": "The slab's 3 methods with dispersion span 0.18 eV, or 9% of r²SCAN+rVV10's value.", "zero_point_term_to_add_eV": {"r²SCAN+rVV10": -0.16}}, {"quantity": "adsorption energy", "definition": "The energy of the adsorbed complex less that of the reactants apart. It's negative where the gas binds, before it reacts. Places near the reacting sites were searched, and DFT also began from the lowest pose of a separate search over the whole face.", "eV": {"r²SCAN+rVV10": -1.93, "HSE06-D3(BJ)": -1.99, "rev-vdW-DF2": -1.62, "RPBE": -0.65}, "agreement": "The slab's 3 methods with dispersion agree on the sign, and span 0.37 eV, or 19% of r²SCAN+rVV10's value. RPBE, without dispersion, has the same sign as r²SCAN+rVV10.", "zero_point_term_to_add_eV": {"r²SCAN+rVV10": 0.02}}, {"quantity": "reaction energy", "definition": "The energy of the products apart less that of the reactants apart. It's negative where the step releases energy. The surface after was relaxed from this path's end, and may not be in its lowest form.", "eV": {"r²SCAN+rVV10": 0.07, "HSE06-D3(BJ)": 0.01, "rev-vdW-DF2": 0.21, "RPBE": 0.65}, "agreement": "The slab's 3 methods with dispersion agree on the sign, and span 0.20 eV. RPBE, without dispersion, has the same sign as r²SCAN+rVV10.", "zero_point_term_to_add_eV": {"r²SCAN+rVV10": -0.14}}, {"quantity": "reaction energy to the lowest product found", "definition": "The same equation's energy, to the lowest product of a separate search over sites and conformers, which a learned potential proposed and DFT relaxed. No path to that product was calculated. This case's series take this value. Its route or site, before it relaxed: with the Zn set on three O of the face's, in a search over the places beside its anchor. In it O128 is bonded to Al109, Al100 and Zn155; Zn155 is bonded to O128, O116, O124 and Cl157.", "eV": {"r²SCAN+rVV10": -0.33, "HSE06-D3(BJ)": -0.37, "rev-vdW-DF2": -0.08, "RPBE": 0.53}, "agreement": "The slab's 3 methods with dispersion agree on the sign, and span 0.29 eV, or 88% of r²SCAN+rVV10's value. RPBE, without dispersion, has the opposite sign to r²SCAN+rVV10."}, {"quantity": "reaction energy before anything leaves", "definition": "The energy of the path's end less that of the reactants apart.", "eV": {"r²SCAN+rVV10": -0.34, "HSE06-D3(BJ)": -0.36, "rev-vdW-DF2": -0.12, "RPBE": 0.81}, "agreement": "The slab's 3 methods with dispersion agree on the sign, and span 0.24 eV, or 71% of r²SCAN+rVV10's value. RPBE, without dispersion, has the opposite sign to r²SCAN+rVV10.", "zero_point_term_to_add_eV": {"r²SCAN+rVV10": -0.08}}, {"quantity": "desorption energy of what leaves", "definition": "The energy of the products apart less that of the path's end. It includes the surface's relaxation afterwards, and no barrier to it was searched for.", "eV": {"r²SCAN+rVV10": 0.41, "HSE06-D3(BJ)": 0.37, "rev-vdW-DF2": 0.33, "RPBE": -0.16}, "agreement": "The slab's 3 methods with dispersion agree on the sign, and span 0.08 eV, or 20% of r²SCAN+rVV10's value. RPBE, without dispersion, has the opposite sign to r²SCAN+rVV10.", "zero_point_term_to_add_eV": {"r²SCAN+rVV10": -0.06}}], "rate_constants": {"about": "log₁₀ of rates in s⁻¹ over one saddle at one site, by harmonic transition-state theory. Each takes its method's energies, and r²SCAN+rVV10's quantum vibrations of the atoms that the zero-point terms cover, with those under 50 cm⁻¹ raised to that. The spread is that of the methods with dispersion. It isn't the whole error, since tunnelling, other paths, anharmonic motion and the other atoms' entropy are left out. None is given where a barrier is too low for the theory, or from a molecule that the method binds by under 3kT. They haven't been checked against measurements, and aren't rates of growth or etching.", "tables": [{"of": "From the adsorbed complex over the saddle. The molecule can desorb instead, so this doesn't rank gases by how readily they react. The products lie above this saddle, so the whole step can be far slower.", "rates": [{"celsius": 100, "log10_per_second": {"r²SCAN+rVV10": -7.2, "HSE06-D3(BJ)": -7.6, "rev-vdW-DF2": -5.8, "RPBE": -5.1}, "spread_in_decades": 1.8}, {"celsius": 200, "log10_per_second": {"r²SCAN+rVV10": -2.8, "HSE06-D3(BJ)": -3.1, "rev-vdW-DF2": -1.8, "RPBE": -1.2}, "spread_in_decades": 1.3}, {"celsius": 300, "log10_per_second": {"r²SCAN+rVV10": 0.0, "HSE06-D3(BJ)": -0.3, "rev-vdW-DF2": 0.9, "RPBE": 1.4}, "spread_in_decades": 1.2}, {"celsius": 400, "log10_per_second": {"r²SCAN+rVV10": 2.0, "HSE06-D3(BJ)": 1.8, "rev-vdW-DF2": 2.7, "RPBE": 3.2}, "spread_in_decades": 0.9}]}]}, "notes": ["HSE06-D3(BJ)'s exact exchange is on VASP's coarser grid (PRECFOCK = Fast). "], "states": {"about": "All of these are r²SCAN+rVV10's, unless a key names another method. An atom's number is its place in the cell, and a bonded neighbour is any atom within about 1.3 times the sum of the covalent radii, which at a saddle can be a mere contact. Energies count from the surface before the step, with any arriving gas far away. An imaginary wavenumber is from DFT's curvature along a direction that the optimiser's model gave, so its size is roughly a lower limit. Stiff vibrations are the harmonic ones above 1300 cm⁻¹, of the atoms around the reacting bonds alone. A slab's gap and edges are those of the whole thin slab at its k-points, surface states and underside included, so they aren't the material's own. Where a molecule has no bound empty level, its LUMO is a state of its box. The dipole is the whole cell's, and is positive where its positive end is on top. Bader's charges are from VASP's smooth valence density, in basins that critic2 found, and in tests lay up to 0.23 e from those of our DFT code (about 6% of Si's, and 10% of H's). ", "in_order": [{"state": "the surface before the step", "is": "a minimum", "lengths_Å": {"O128–H151": 0.97}, "stiff_vibrations_per_cm": [3583], "bonded_neighbours_Å": {"O128": "H151 0.97, Al109 1.82, Al100 1.92", "H151": "O128 0.97"}, "bader_charges_e": {"O128": -1.52, "H151": 0.67}, "gap_eV": {"r²SCAN+rVV10": 4.97, "HSE06-D3(BJ)": 5.65}, "band_edges_from_the_vacuum_eV": {"r²SCAN+rVV10": {"highest_filled": -5.57, "lowest_empty": -0.6}, "HSE06-D3(BJ)": {"highest_filled": -6.33, "lowest_empty": -0.68}}, "dipole_e_Å": 0.84}, {"state": "the arriving gas", "is": "a molecule of ZnCl₂", "lengths_Å": {"Zn155–Cl157": 2.06}, "bonded_neighbours_Å": {"Zn155": "Cl156 2.06, Cl157 2.06", "Cl157": "Zn155 2.06"}, "bader_charges_e": {"Zn155": 1.06, "Cl157": -0.53}, "homo_lumo_gap_eV": {"r²SCAN+rVV10": 5.9, "HSE06-D3(BJ)": 6.79}}, {"state": "the adsorbed complex", "is": "a minimum off the path, the lowest that was found with the gas whole, which may lie at another site", "energy_eV": -1.93, "lengths_Å": {"Zn155–Cl157": 2.19, "Zn155–O127": 2.08, "Zn155–O113": 2.1}, "stiff_vibrations_per_cm": [3566], "bonded_neighbours_Å": {"O113": "H134 0.97, Al109 1.86, Al99 2.05, Zn155 2.10", "O127": "H150 0.99, Al108 1.87, Al99 1.99, Zn155 2.08", "Zn155": "O127 2.08, O113 2.10, Cl156 2.19, Cl157 2.19", "Cl157": "Zn155 2.19"}, "bader_charges_e": {"O113": -1.46, "O127": -1.48, "Zn155": 1.21, "Cl157": -0.66, "sum over the atoms from the gas": -0.1}, "gap_eV": {"r²SCAN+rVV10": 5.39, "HSE06-D3(BJ)": 6.21}, "dipole_e_Å": -0.29, "other_bonds_since_the_reactants": "O113–Zn155 and O127–Zn155 formed"}, {"state": "the path's start", "is": "a minimum", "energy_eV": -1.9, "lengths_Å": {"H151–Cl157": 2.07, "Zn155–O128": 2.97, "O128–H151": 0.97, "Zn155–Cl157": 2.2}, "other_bonds_since_the_reactants": "O114–Zn155 and O121–Zn155 formed"}, {"state": "the saddle", "is": "a saddle", "energy_eV": -0.32, "lengths_Å": {"H151–Cl157": 1.31, "Zn155–O128": 1.9, "O128–H151": 2.28, "Zn155–Cl157": 3.1}, "angles_deg": {"O128–H151–Cl157": 123, "Zn155–Cl157–H151": 67, "H151–O128–Zn155": 85, "Cl157–Zn155–O128": 75}, "stiff_vibrations_per_cm": [2572], "bonded_neighbours_Å": {"O128": "Al109 1.79, Al100 1.90, Zn155 1.90", "H151": "Cl157 1.31", "Zn155": "O128 1.90, O114 2.08, O121 2.18, Cl156 2.12", "Cl157": "H151 1.31"}, "bader_charges_e": {"O128": -1.51, "H151": 0.4, "Zn155": 1.24, "Cl157": -0.41}, "gap_eV": {"r²SCAN+rVV10": 5.12, "HSE06-D3(BJ)": 5.98}, "dipole_e_Å": -0.19, "other_bonds_since_the_reactants": "O114–Zn155 and O121–Zn155 formed"}, {"state": "the path's end", "is": "a minimum", "energy_eV": -0.34, "lengths_Å": {"H151–Cl157": 1.34, "Zn155–O128": 1.9, "O128–H151": 2.57, "Zn155–Cl157": 2.82}, "stiff_vibrations_per_cm": [2192], "bonded_neighbours_Å": {"O128": "Al109 1.78, Al100 1.88, Zn155 1.90", "H151": "Cl157 1.34", "Zn155": "O128 1.90, O114 2.09, O121 2.27, Cl156 2.13", "Cl157": "H151 1.34"}, "bader_charges_e": {"O128": -1.51, "H151": 0.43, "Zn155": 1.24, "Cl157": -0.46}, "gap_eV": {"r²SCAN+rVV10": 5.08, "HSE06-D3(BJ)": 5.92}, "dipole_e_Å": -0.23, "other_bonds_since_the_reactants": "O114–Zn155 and O121–Zn155 formed"}, {"state": "the surface after the step", "is": "a minimum", "lengths_Å": {"Zn155–O128": 1.88}, "bonded_neighbours_Å": {"O128": "Al109 1.78, Al100 1.88, Zn155 1.88", "Zn155": "O128 1.88, O114 2.05, O121 2.18, Cl156 2.11"}, "bader_charges_e": {"O128": -1.51, "Zn155": 1.23}, "gap_eV": {"r²SCAN+rVV10": 4.91, "HSE06-D3(BJ)": 5.74}, "band_edges_from_the_vacuum_eV": {"r²SCAN+rVV10": {"highest_filled": -6.37, "lowest_empty": -1.46}, "HSE06-D3(BJ)": {"highest_filled": -7.19, "lowest_empty": -1.46}}, "dipole_e_Å": -0.01, "other_bonds_since_the_reactants": "O114–Zn155 and O121–Zn155 formed"}, {"state": "the leaving gas", "is": "a molecule of HCl", "lengths_Å": {"H151–Cl157": 1.28}, "stiff_vibrations_per_cm": [2974], "bonded_neighbours_Å": {"H151": "Cl157 1.28", "Cl157": "H151 1.28"}, "bader_charges_e": {"H151": 0.3, "Cl157": -0.3}, "homo_lumo_gap_eV": {"r²SCAN+rVV10": 7.81, "HSE06-D3(BJ)": 8.3}}]}, "structures": {"about": "Positions in Å of the reacting groups and the atoms that hold them, with the vacuum along +z. The slab is periodic in its plane, so two bonded atoms may be printed a cell apart. The minima and saddles are r²SCAN+rVV10's.", "the path's start": "Al100 1.80 5.23 11.33; Al109 3.58 3.15 11.69; O114 1.50 6.72 12.62; O121 0.62 4.36 12.72; O128 3.18 4.72 12.50; H151 3.11 4.71 13.47; Zn155 1.04 5.68 14.31; Cl156 -0.63 6.65 15.40; Cl157 2.58 4.62 15.46", "the saddle": "Al100 1.82 5.22 11.31; Al109 3.57 3.22 11.76; O114 1.53 6.69 12.59; O121 0.64 4.28 12.62; O128 3.13 4.73 12.60; H151 4.82 5.02 14.09; Zn155 1.98 5.26 14.02; Cl156 1.01 5.44 15.90; Cl157 4.72 4.69 15.36", "the path's end": "Al100 1.82 5.21 11.31; Al109 3.57 3.22 11.75; O114 1.54 6.69 12.60; O121 0.65 4.29 12.61; O128 3.14 4.73 12.57; H151 5.15 5.37 14.04; Zn155 2.10 5.29 14.05; Cl156 0.94 5.38 15.84; Cl157 4.64 5.31 15.27"}, "notes_on_the_results": {"doubts": ["Another proposed path, which might be lower, came to nothing in DFT. It reacted in another way first.", "At the saddle none of the step's own bonds is clearly forming or breaking: each is either well beyond a bond's length or little changed by the unstable mode, in which H151 moves most. So it's either a very loose saddle or that of another motion on the way, such as a group's turning. Values that rest on it are this path's, and a better path may lie lower."]}, "run_times": ["search for the step's paths with the learned potential PET-MAD and D3(BJ) (157 atoms): 5,657 s on 16 vCPUs (Intel Xeon).", "first guesses at the step's saddles with the learned potential PET-MAD and D3(BJ) (157 atoms): 459 s on 16 vCPUs (Intel Xeon).", "searches for saddles and their ends with a learned potential, and not DFT, 3 runs (157 atoms): 35 to 236 s each on one shared H100.", "turning groups about their bonds, with no energies: 2 s on 4 vCPUs (AMD EPYC).", "relaxations with a learned potential, and not DFT, 2 runs (155 to 157 atoms): 22 to 30 s each on one shared H100.", "checks of the proposed structures with the learned potential PET-MAD and D3(BJ), 2 runs (157 atoms): 35 to 194 s each on 8 vCPUs (AMD EPYC, Intel Xeon).", "r²SCAN+rVV10 relaxation in VASP, with the learned potential PET-MAD choosing the steps, 14 runs (154 to 157 atoms): 382 to 1,598 s each on 32 vCPUs (AMD EPYC, Intel Xeon).", "r²SCAN+rVV10 single point in VASP, after a rough start in RPBE, 17 runs (154 to 157 atoms): 289 to 645 s each on 32 vCPUs (AMD EPYC, Intel Xeon).", "r²SCAN+rVV10 relaxation of a molecule in VASP, with the learned potential PET-MAD choosing the steps, 2 runs (2 to 3 atoms): 69 to 257 s each on 8 vCPUs (AMD EPYC).", "r²SCAN+rVV10 single point of a molecule in VASP, after a rough start in RPBE, 2 runs (2 to 3 atoms): 91 to 195 s each on 8 vCPUs (AMD EPYC).", "r²SCAN+rVV10 search for saddles and their ends in VASP, with the learned potential PET-MAD choosing the steps (157 atoms): 33,577 s on 32 vCPUs (AMD EPYC).", "search for the lowest product with the learned potential PET-MAD and D3(BJ) (157 atoms): 421 s on 16 vCPUs (AMD EPYC).", "relaxations with the learned potential PET-MAD and D3(BJ) (155 atoms): 114 s on 16 vCPUs (AMD EPYC).", "rev-vdW-DF2 single point in VASP, after a rough start in RPBE, 6 runs (154 to 157 atoms): 263 to 546 s each on 16 vCPUs (AMD EPYC, Intel Xeon).", "RPBE single point in VASP, after a rough start in RPBE, 6 runs (154 to 157 atoms): 255 to 292 s each on 16 vCPUs (AMD EPYC, Intel Xeon).", "HSE06-D3(BJ) single point in VASP, after a rough start in RPBE, 6 runs (154 to 157 atoms): 647 to 924 s each on 32 vCPUs (AMD EPYC, Intel Xeon).", "rev-vdW-DF2 single point of a molecule in VASP, after a rough start in RPBE, 2 runs (2 to 3 atoms): 51 s each on 8 vCPUs (AMD EPYC).", "RPBE single point of a molecule in VASP, after a rough start in RPBE, 2 runs (2 to 3 atoms): 24 to 28 s each on 8 vCPUs (AMD EPYC).", "HSE06-D3(BJ) single point of a molecule in VASP, after a rough start in RPBE, 2 runs (2 to 3 atoms): 36 to 51 s each on 8 vCPUs (AMD EPYC).", "r²SCAN+rVV10 force constants by finite differences in VASP, 5 runs (154 to 157 atoms): 2,222 to 4,841 s each on 32 vCPUs (AMD EPYC, Intel Xeon).", "r²SCAN+rVV10 force constants by finite differences in VASP, 2 runs (2 to 3 atoms): 324 to 631 s each on 8 vCPUs (AMD EPYC)."]}